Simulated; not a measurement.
{"material": "amorphous P₂O₅ on monolayer MoSe₂", "family": "amorphous insulators on monolayer channels", "design": {"channel": "MoSe2", "host": "P", "guest": null, "share": 0.5, "nitrogen": 0}, "what": "one periodic stack of amorphous P₂O₅ and monolayer MoSe₂, with two interfaces", "formula": "Mo12H8O99P38Se24", "method": "A stack is periodic, with one perfect trigonal prismatic sheet of 12 formula units between the two faces of a film of the insulator. The film was melted and quenched alone by the learned potential PET-MAD, with every mass set to 25 u, and four hydrogens on each face, which extra anions balance (two H₂O in an oxide). Restraints kept it within 21 Å, the anions apart, and each hydrogen on an anion near its face. That potential, with D3's dispersion, laid the sheet on the film and set the stack's height. Then r²SCAN+rVV10 relaxed its atoms for up to about eight steps at Γ, and r²SCAN at one other k-point lined up the sheet and the film's middle by the potentials at their atoms. The insulator's edges are medians over 6 cells of the glass alone, which PET-MAD quenched and r²SCAN relaxed. They are from PBE0 with 1/ε∞ of exact exchange, in one snapshot of PET-MAD's zero-point and 300 K vibrations. The sheet is cut from the 2H crystal, as r²SCAN+rVV10 relaxes that. Its edges are the free sheet's in HSE06, each moved as spin–orbit coupling moves r²SCAN's. The code is our DFT code, but for the crystal, the spin–orbit shifts and the glass's ε∞, which are VASP's.", "check_against_measurements": {"summary": "This method failed its check, against 20 barriers for holes by photoemission on MoS₂ and WS₂ of one or more layers. A change of insulator was 1.31 eV off (root mean square), where 0.5 was allowed and predicting no change gives 1.28. The values were 1.0 eV off, and the worst, one each of TiO₂ and ZnO, 2.5 eV. Three changes of channel on silica were 0.95 eV off, against 0.57. Six conduction edges by internal photoemission were from 0.4 eV too low to 1.4 eV too high. These figures are from before hydrogen was tethered to the anions in the melt. The channel's gap, which the barrier for electrons subtracts, is unchecked, as are the density, the permittivity and the bonds.", "properties": {}}, "caveats": ["The barriers rest on the dipoles of the film's faces, which the potential and the assumed amount of hydrogen set, and the standard errors leave that out. The potential feels no long-range field, and nothing keeps a film unpolarised. So a stack's barriers are for the film's middle, between faces whose own can differ by 2 eV. An insulator that is grown on a sheet may meet it quite differently, and its screening of the sheet's gap isn't included.", "A stack has a gap if r²SCAN gives it over 0.3 eV at its one k-point. The others are averaged in, and the mean is unsound if they are the majority.", "By our own rule, a cell is partly crystallised if its cations' strongest Bragg peak is over half a perfect crystal's. Glassy ones have 0.15 to 0.4 of it, and some lie between.", "The hybrid's gaps of these glasses can miss those of real films by about 2 eV either way. Silica's is 9.9 eV against a measured 8.9 (Afanas'ev and Stesmans, 2000).", "The quick quench leaves defects in some films, such as molecules of water, or silicon with under four anions."], "this_stack": {"electron_barrier_ev": 1.227, "hole_barrier_ev": 5.883, "r2scan_gap_at_one_k_point_ev": 2.003}, "mean_of_all_stacks": {"electron_barrier_ev": 2.018, "hole_barrier_ev": 5.092, "percent_with_a_gap": 81.25}, "partly_crystallised": false, "strongest_bragg_peak_of_the_cations": 0.22, "closest_pair_across_without_hydrogen": {"atoms": "Se–O", "angstrom": 2.98}, "hydrogens_on_no_anion": 0, "oxygens_with_two_or_more_hydrogens": 1, "quench_ps": 15.0, "structure_from_learned_potential": {"lattice_angstrom": [[11.46, 0.0, 0.0], [-5.73, 9.924, 0.0], [0.0, 0.0, 28.09]], "sites_fractional": [["Mo", 0.163, 0.6742, 0.0593], ["Se", 0.8293, 0.341, 0.0007], ["Se", 0.8279, 0.3405, 0.1191], ["Mo", 0.329, 0.0073, 0.0587], ["Se", 0.9958, 0.674, 0.0007], ["Se", 0.9964, 0.6742, 0.1183], ["Mo", 0.1625, 0.1738, 0.0594], ["Se", 0.8298, 0.8413, 0.0008], ["Se", 0.8305, 0.8415, 0.1188], ["Mo", 0.3299, 0.507, 0.0593], ["Se", 0.9958, 0.1763, 0.0016], ["Se", 0.9962, 0.1755, 0.1187], ["Mo", 0.4963, 0.8408, 0.0592], ["Se", 0.1631, 0.507, 0.0007], ["Se", 0.1642, 0.5083, 0.1181], ["Mo", 0.4964, 0.3405, 0.0589], ["Se", 0.1616, 0.0071, 0.0], ["Se", 0.1635, 0.0077, 0.1182], ["Mo", 0.6641, 0.6741, 0.0599], ["Se", 0.3289, 0.3401, 0.0001], ["Se", 0.3301, 0.3405, 0.1175], ["Mo", 0.8295, 0.0078, 0.0598], ["Se", 0.4974, 0.6733, 0.0012], ["Se", 0.4962, 0.6741, 0.1183], ["Mo", 0.6621, 0.1743, 0.0597], ["Se", 0.3295, 0.8401, 0.0], ["Se", 0.3296, 0.8415, 0.1178], ["Mo", 0.8295, 0.5076, 0.0597], ["Se", 0.4963, 0.1738, 0.9999], ["Se", 0.4946, 0.1736, 0.1178], ["Mo", 0.9964, 0.8408, 0.0595], ["Se", 0.6642, 0.5084, 0.0006], ["Se", 0.6623, 0.5064, 0.1186], ["Mo", 0.9959, 0.342, 0.0601], ["Se", 0.6634, 0.0083, 0.0007], ["Se", 0.662, 0.0077, 0.1185], ["P", 0.4618, 0.799, 0.4484], ["O", 0.7832, 0.7471, 0.631], ["P", 0.2941, 0.0032, 0.2728], ["O", 0.5675, 0.3155, 0.3359], ["P", 0.6066, 0.4698, 0.3115], ["O", 0.124, 0.5744, 0.3683], ["P", 0.2021, 0.9649, 0.7557], ["O", 0.3211, 0.5269, 0.3594], ["O", 0.8434, 0.5839, 0.5997], ["O", 0.5095, 0.3524, 0.7543], ["O", 0.989, 0.1428, 0.7468], ["O", 0.9831, 0.5543, 0.2748], ["P", 0.8884, 0.1994, 0.7422], ["P", 0.6753, 0.0028, 0.6796], ["O", 0.5598, 0.1918, 0.8101], ["O", 0.58, 0.9693, 0.3481], ["O", 0.7735, 0.1377, 0.8694], ["O", 0.7724, 0.109, 0.7794], ["O", 0.3161, 0.9189, 0.2392], ["O", 0.2332, 0.1341, 0.4517], ["O", 0.9791, 0.5522, 0.8126], ["P", 0.0615, 0.2101, 0.3351], ["O", 0.4058, 0.2489, 0.6744], ["O", 0.1689, 0.6668, 0.2157], ["O", 0.468, 0.9891, 0.886], ["O", 0.073, 0.1141, 0.2159], ["O", 0.006, 0.9138, 0.8461], ["O", 0.8314, 0.9708, 0.8319], ["O", 0.6142, 0.2566, 0.7168], ["O", 0.7453, 0.4182, 0.7811], ["O", 0.5101, 0.1251, 0.391], ["P", 0.1001, 0.5398, 0.2473], ["P", 0.8926, 0.3194, 0.5306], ["O", 0.0397, 0.363, 0.5309], ["O", 0.8168, 0.1313, 0.6942], ["P", 0.8607, 0.1859, 0.4377], ["O", 0.9833, 0.3482, 0.8576], ["O", 0.8384, 0.0552, 0.4539], ["O", 0.7885, 0.7421, 0.4383], ["O", 0.208, 0.5682, 0.579], ["P", 0.1552, 0.4235, 0.5794], ["O", 0.079, 0.5719, 0.8959], ["O", 0.8223, 0.4409, 0.8693], ["O", 0.0815, 0.3566, 0.3311], ["O", 0.5615, 0.9677, 0.71], ["P", 0.1927, 0.1952, 0.2442], ["P", 0.9727, 0.0253, 0.8595], ["O", 0.2771, 0.8996, 0.381], ["O", 0.2419, 0.3051, 0.7654], ["O", 0.6346, 0.4722, 0.6751], ["O", 0.9802, 0.586, 0.4367], ["O", 0.7479, 0.4958, 0.2863], ["P", 0.467, 0.8664, 0.8627], ["P", 0.1425, 0.9034, 0.8517], ["O", 0.0747, 0.1555, 0.8294], ["O", 0.1213, 0.0433, 0.7617], ["O", 0.9252, 0.1017, 0.329], ["O", 0.137, 0.2077, 0.3832], ["O", 0.6861, 0.7985, 0.5101], ["O", 0.4777, 0.483, 0.6009], ["P", 0.7688, 0.0665, 0.5841], ["O", 0.2592, 0.385, 0.5496], ["O", 0.5115, 0.4381, 0.2717], ["O", 0.101, 0.9743, 0.3812], ["P", 0.7422, 0.0422, 0.8299], ["O", 0.2817, 0.1193, 0.2501], ["O", 0.9527, 0.9405, 0.6779], ["O", 0.8784, 0.4853, 0.3555], ["O", 0.1448, 0.8567, 0.796], ["O", 0.3164, 0.2276, 0.5908], ["O", 0.2088, 0.5729, 0.2887], ["O", 0.5707, 0.7595, 0.4318], ["O", 0.7318, 0.1657, 0.4056], ["O", 0.7997, 0.6333, 0.8269], ["O", 0.3443, 0.0443, 0.7459], ["O", 0.6516, 0.3353, 0.5913], ["P", 0.5472, 0.3467, 0.6986], ["P", 0.7525, 0.455, 0.567], ["O", 0.5285, 0.8213, 0.9045], ["O", 0.8698, 0.0292, 0.5938], ["O", 0.9111, 0.799, 0.5501], ["O", 0.9711, 0.0546, 0.9094], ["P", 0.3827, 0.3803, 0.5691], ["O", 0.5952, 0.9285, 0.8248], ["P", 0.8474, 0.446, 0.3005], ["P", 0.1965, 0.5086, 0.3403], ["P", 0.5999, 0.2887, 0.7719], ["O", 0.3476, 0.763, 0.8388], ["P", 0.9766, 0.4759, 0.8611], ["O", 0.1056, 0.7899, 0.8846], ["O", 0.7744, 0.7367, 0.7237], ["P", 0.5752, 0.4444, 0.4901], ["O", 0.026, 0.8058, 0.6296], ["P", 0.5947, 0.0436, 0.3913], ["O", 0.8711, 0.4412, 0.5426], ["O", 0.6675, 0.9915, 0.5418], ["P", 0.1994, 0.1228, 0.402], ["O", 0.0291, 0.7312, 0.3605], ["P", 0.8875, 0.7377, 0.5963], ["O", 0.4461, 0.3577, 0.5216], ["O", 0.1833, 0.0613, 0.6502], ["O", 0.0524, 0.4122, 0.2231], ["O", 0.1649, 0.9191, 0.3049], ["O", 0.8196, 0.2565, 0.4848], ["P", 0.6671, 0.7224, 0.4606], ["O", 0.9806, 0.2991, 0.4168], ["P", 0.1228, 0.1786, 0.7754], ["O", 0.3312, 0.1805, 0.3665], ["O", 0.8167, 0.2188, 0.5727], ["O", 0.6669, 0.0427, 0.6269], ["O", 0.4194, 0.0797, 0.3077], ["P", 0.0739, 0.9217, 0.6658], ["O", 0.8035, 0.3053, 0.2914], ["O", 0.091, 0.3244, 0.6175], ["P", 0.1516, 0.8774, 0.3607], ["O", 0.5919, 0.3677, 0.4526], ["P", 0.8256, 0.5233, 0.8209], ["O", 0.7007, 0.5144, 0.5272], ["O", 0.2986, 0.3348, 0.227], ["O", 0.5597, 0.5695, 0.4764], ["O", 0.6335, 0.5602, 0.3513], ["O", 0.9424, 0.3422, 0.7474], ["O", 0.3944, 0.0617, 0.6191], ["O", 0.6239, 0.1629, 0.2166], ["O", 0.5529, 0.7687, 0.5871], ["O", 0.5357, 0.958, 0.4387], ["P", 0.7953, 0.815, 0.6811], ["P", 0.5882, 0.829, 0.5404], ["P", 0.3419, 0.1493, 0.6306], ["O", 0.2629, 0.0365, 0.859], ["O", 0.4692, 0.7992, 0.5053], ["O", 0.1716, 0.2151, 0.299], ["P", 0.4593, 0.1783, 0.3513], ["O", 0.7117, 0.8856, 0.6749], ["O", 0.1191, 0.8725, 0.7097], ["O", 0.3273, 0.7179, 0.4306], ["P", 0.0022, 0.59, 0.3862], ["H", 0.3883, 0.3825, 0.2464], ["H", 0.5682, 0.0712, 0.2269], ["H", 0.6905, 0.2052, 0.2417], ["H", 0.2242, 0.7597, 0.229], ["H", 0.4068, 0.0177, 0.8719], ["H", 0.1017, 0.6758, 0.8905], ["H", 0.5241, 0.7365, 0.8978], ["H", 0.8907, 0.2564, 0.864]]}, "structure_after_r2scan": {"lattice_angstrom": [[11.46, 0.0, 0.0], [-5.73, 9.924, 0.0], [0.0, 0.0, 28.09]], "sites_fractional": [["Mo", 0.1528, 0.6885, 0.0601], ["Se", 0.8196, 0.3552, 0.0014], ["Se", 0.8181, 0.3551, 0.1202], ["Mo", 0.319, 0.0217, 0.0597], ["Se", 0.9853, 0.6878, 0.0011], ["Se", 0.9859, 0.6887, 0.1192], ["Mo", 0.1519, 0.1885, 0.0605], ["Se", 0.819, 0.856, 0.0012], ["Se", 0.8199, 0.8553, 0.1197], ["Mo", 0.3188, 0.5207, 0.0606], ["Se", 0.9853, 0.1906, 0.0023], ["Se", 0.986, 0.1894, 0.1203], ["Mo", 0.4857, 0.8556, 0.0602], ["Se", 0.1525, 0.5205, 0.0016], ["Se", 0.1534, 0.5223, 0.1194], ["Mo", 0.4856, 0.3551, 0.0601], ["Se", 0.1519, 0.0222, 0.0008], ["Se", 0.1529, 0.0215, 0.1191], ["Mo", 0.6533, 0.6887, 0.0604], ["Se", 0.3184, 0.3545, 0.001], ["Se", 0.3192, 0.3545, 0.1195], ["Mo", 0.8194, 0.0225, 0.0608], ["Se", 0.4848, 0.6868, 0.002], ["Se", 0.4861, 0.6888, 0.1194], ["Mo", 0.6522, 0.1889, 0.0605], ["Se", 0.3192, 0.8547, 0.0007], ["Se", 0.319, 0.8555, 0.1193], ["Mo", 0.8188, 0.5215, 0.0604], ["Se", 0.4862, 0.1889, 0.0009], ["Se", 0.4846, 0.1882, 0.1193], ["Mo", 0.9857, 0.8552, 0.06], ["Se", 0.6528, 0.522, 0.0011], ["Se", 0.6522, 0.5215, 0.1195], ["Mo", 0.9854, 0.3556, 0.0612], ["Se", 0.6535, 0.0231, 0.0014], ["Se", 0.6515, 0.0217, 0.1196], ["P", 0.4752, 0.7853, 0.443], ["O", 0.7978, 0.7541, 0.6276], ["P", 0.2815, 0.9814, 0.2788], ["O", 0.5555, 0.3071, 0.3459], ["P", 0.5908, 0.4572, 0.3196], ["O", 0.1138, 0.5448, 0.3677], ["P", 0.2108, 0.9777, 0.7536], ["O", 0.3112, 0.4998, 0.3561], ["O", 0.8574, 0.5869, 0.5987], ["O", 0.52, 0.361, 0.7507], ["O", 0.9925, 0.1493, 0.7408], ["O", 0.9655, 0.5341, 0.2825], ["P", 0.8867, 0.1993, 0.7381], ["P", 0.6801, 0.0005, 0.6754], ["O", 0.5735, 0.1952, 0.8024], ["O", 0.5812, 0.9667, 0.3445], ["O", 0.7896, 0.1623, 0.8619], ["O", 0.7718, 0.101, 0.7735], ["O", 0.3039, 0.8861, 0.252], ["O", 0.2194, 0.1198, 0.462], ["O", 0.9914, 0.5678, 0.8105], ["P", 0.0464, 0.1763, 0.3418], ["O", 0.4205, 0.2582, 0.6695], ["O", 0.1393, 0.6444, 0.2195], ["O", 0.4853, 0.022, 0.8846], ["O", 0.0466, 0.092, 0.2224], ["O", 0.015, 0.9315, 0.8427], ["O", 0.8362, 0.9807, 0.8308], ["O", 0.635, 0.2792, 0.7116], ["O", 0.7557, 0.4304, 0.7804], ["O", 0.5092, 0.1104, 0.3939], ["P", 0.0711, 0.5142, 0.2489], ["P", 0.9002, 0.3138, 0.5287], ["O", 0.0456, 0.35, 0.5272], ["O", 0.8169, 0.1352, 0.689], ["P", 0.8631, 0.1831, 0.4365], ["O", 0.0026, 0.3719, 0.8572], ["O", 0.8461, 0.0567, 0.4556], ["O", 0.8109, 0.742, 0.4349], ["O", 0.2291, 0.5568, 0.5701], ["P", 0.1704, 0.4113, 0.5719], ["O", 0.0982, 0.597, 0.8936], ["O", 0.8386, 0.4626, 0.8686], ["O", 0.0738, 0.3233, 0.3304], ["O", 0.5624, 0.9633, 0.7038], ["P", 0.1685, 0.1602, 0.2502], ["P", 0.9806, 0.0415, 0.8571], ["O", 0.2793, 0.8865, 0.3874], ["O", 0.2447, 0.3152, 0.7593], ["O", 0.6376, 0.4888, 0.6716], ["O", 0.9955, 0.568, 0.4424], ["O", 0.7358, 0.4877, 0.2971], ["P", 0.4697, 0.8908, 0.863], ["P", 0.1516, 0.9222, 0.8497], ["O", 0.0764, 0.1693, 0.8238], ["O", 0.1275, 0.0542, 0.7577], ["O", 0.906, 0.0743, 0.3414], ["O", 0.1253, 0.1839, 0.3905], ["O", 0.7001, 0.7903, 0.5058], ["O", 0.4891, 0.4791, 0.591], ["P", 0.7745, 0.0557, 0.5794], ["O", 0.2678, 0.3654, 0.5413], ["O", 0.4964, 0.4185, 0.2794], ["O", 0.097, 0.9519, 0.3929], ["P", 0.7483, 0.0528, 0.8272], ["O", 0.2533, 0.0792, 0.2499], ["O", 0.969, 0.9521, 0.6715], ["O", 0.8697, 0.4724, 0.3641], ["O", 0.1538, 0.8718, 0.794], ["O", 0.3389, 0.2215, 0.5844], ["O", 0.1867, 0.5378, 0.2871], ["O", 0.5889, 0.7514, 0.4271], ["O", 0.7349, 0.1574, 0.4042], ["O", 0.8118, 0.6492, 0.8225], ["O", 0.3519, 0.0589, 0.7424], ["O", 0.6682, 0.3375, 0.593], ["P", 0.5587, 0.3611, 0.695], ["P", 0.7684, 0.455, 0.5675], ["O", 0.5214, 0.8341, 0.9032], ["O", 0.8771, 0.021, 0.5897], ["O", 0.9222, 0.7953, 0.5464], ["O", 0.9849, 0.0794, 0.9062], ["P", 0.396, 0.3697, 0.5608], ["O", 0.6008, 0.9426, 0.8261], ["P", 0.8308, 0.4309, 0.3091], ["P", 0.1841, 0.4781, 0.3381], ["P", 0.6151, 0.3013, 0.7677], ["O", 0.3479, 0.8001, 0.8369], ["P", 0.9936, 0.4981, 0.8605], ["O", 0.1125, 0.8094, 0.8828], ["O", 0.8045, 0.7475, 0.7201], ["P", 0.5984, 0.439, 0.486], ["O", 0.0401, 0.811, 0.6263], ["P", 0.5979, 0.0358, 0.389], ["O", 0.8877, 0.4384, 0.5449], ["O", 0.675, 0.9814, 0.5368], ["P", 0.1894, 0.1032, 0.4118], ["O", 0.0325, 0.7135, 0.3678], ["P", 0.9008, 0.7406, 0.5936], ["O", 0.4632, 0.3482, 0.5141], ["O", 0.2013, 0.0653, 0.6452], ["O", 0.0106, 0.3868, 0.224], ["O", 0.1569, 0.9087, 0.3145], ["O", 0.8218, 0.2573, 0.4834], ["P", 0.6864, 0.7171, 0.4559], ["O", 0.9835, 0.2981, 0.4169], ["P", 0.1267, 0.189, 0.7706], ["O", 0.3247, 0.1635, 0.3788], ["O", 0.823, 0.2092, 0.5697], ["O", 0.6713, 0.0304, 0.6216], ["O", 0.4058, 0.0771, 0.3124], ["P", 0.089, 0.9288, 0.6622], ["O", 0.7793, 0.2881, 0.3015], ["O", 0.1109, 0.3179, 0.612], ["P", 0.151, 0.8615, 0.3687], ["O", 0.6244, 0.3649, 0.4501], ["P", 0.8389, 0.5394, 0.8196], ["O", 0.7166, 0.5085, 0.5259], ["O", 0.2727, 0.3058, 0.2391], ["O", 0.5825, 0.563, 0.4714], ["O", 0.6125, 0.5489, 0.3586], ["O", 0.9349, 0.341, 0.7444], ["O", 0.4165, 0.0638, 0.6205], ["O", 0.5747, 0.142, 0.231], ["O", 0.5675, 0.7616, 0.5827], ["O", 0.5462, 0.9438, 0.4356], ["P", 0.8144, 0.8235, 0.6779], ["P", 0.5997, 0.8184, 0.5355], ["P", 0.3619, 0.1515, 0.6278], ["O", 0.2709, 0.0568, 0.8549], ["O", 0.48, 0.7822, 0.5002], ["O", 0.1451, 0.1568, 0.3073], ["P", 0.4498, 0.1659, 0.3576], ["O", 0.7261, 0.8895, 0.6752], ["O", 0.1285, 0.8809, 0.7074], ["O", 0.3426, 0.7002, 0.4242], ["P", 0.0037, 0.5696, 0.3912], ["H", 0.3641, 0.3534, 0.2567], ["H", 0.5734, 0.0646, 0.2171], ["H", 0.6533, 0.1812, 0.2515], ["H", 0.2027, 0.7335, 0.234], ["H", 0.4215, 0.0497, 0.8728], ["H", 0.115, 0.6997, 0.8898], ["H", 0.4623, 0.7409, 0.9121], ["H", 0.91, 0.2791, 0.8611]]}, "definitions": "The barrier for holes is the channel's valence edge less the insulator's, and that for electrons is the insulator's conduction edge less the channel's. By our own rule, the glass's valence edge passes over one filled level for every 20 anions, which in oxides usually puts it 0.2 to 0.7 eV under the highest, and with nitrogen can put it further. Its conduction edge passes over up to as many empty levels that are spread over fewer than ten atoms.", "run_times": ["r²SCAN and HSE06 on the channel in our DFT code, 2 runs (3 to 12 atoms): 10 to 58 s each on 16 vCPUs (AMD EPYC).", "melt, quench and vibrations of the glass with PET-MAD, 6 runs (112 atoms): 2,227 to 4,585 s each on 4 vCPUs (AMD EPYC).", "r²SCAN relaxation of the glass in our DFT code, 6 runs (112 atoms): 419 to 1,302 s each on 16 vCPUs (AMD EPYC, Intel Xeon).", "levels of the glass in our DFT code, once with HSE06 and twice with dielectric-dependent PBE0, 6 runs (112 atoms): 231 to 445 s each on 16 vCPUs (AMD EPYC, Intel Xeon).", "melt and quench of the film with PET-MAD, 16 runs (145 atoms): 1,246 to 2,628 s each on 4 vCPUs (AMD EPYC, Intel Xeon).", "relaxation of the sheet on the film with PET-MAD and D3, 16 runs (181 atoms): 330 to 642 s each on 4 vCPUs (AMD EPYC, Intel Xeon).", "r²SCAN+rVV10 relaxation of the stack in our DFT code, 16 runs (181 atoms): 85 to 397 s each on 16 vCPUs (AMD EPYC, Intel Xeon)."]}